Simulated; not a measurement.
{"material": "amorphous Ca₀.₇Ti₀.₃O₁.₃ on GaN", "family": "amorphous insulators on GaN and silicon carbide", "design": {"channel": "GaN", "host": "Ca", "guest": "Ti", "share": 0.3, "nitrogen": 0}, "what": "one periodic stack of amorphous Ca₀.₇Ti₀.₃O₁.₃ and GaN(0001), with two interfaces", "formula": "Ca35Ga120Ti15H18N120O74", "method": "Quenched from the melt with the learned potential PET-MAD, and partly relaxed in r²SCAN with the channel's inner planes held. The barriers use this stack's line-up, HSE06 edges for the channel, and dielectric-dependent PBE0 edges for the vibrating glass. The channel is two mirrored halves, whose backs are capped with hydrogen and face each other across a gap.", "check_against_measurements": {"summary": "Barriers for holes were compared with 18 photoemission values from three groups, mostly of simple oxides on GaN. A change of insulator within one group's values was 0.63 eV off, against 1.03 eV for predicting no change, but among the metal oxides alone it was hardly better than predicting no change. Barriers for electrons failed the same check (1.6 eV off, no better than no change), and oxynitrides, the interface's own dipole and the other properties are unchecked.", "properties": {"barrier for holes": {"bar": "missed, with an error in a change of 0.63 eV, where 0.5 was allowed and predicting no change gives 1.03", "least_change_taken_as_resolved": "0.65 eV"}}, "failed": {"barrier for electrons": "an error in a change of 1.63 eV, against a bar of 0.50 and 1.60 for predicting no change"}}, "known_limit": "Against 12 measured cases on GaN and SiC, ten of this method's conduction edges were within about 0.8 eV, as often high as low. MgO's was about 3 eV too low, and that of an oxide of Al and Ti 1.5 eV too high. So a change in the barrier for electrons between insulators was no better than predicting none.", "caveats": ["By our own rule, a cell is partly crystallised if its cations' strongest Bragg peak is over half a perfect crystal's. Glassy ones have 0.15 to 0.4 of it, and some lie between.", "The hybrid's gaps of these glasses can miss those of real films by about 2 eV either way. Silica's is 9.9 eV against a measured 8.9 (Afanas'ev and Stesmans, 2000), and MgO's barriers on GaN are 2.3 eV for holes and 0.1 for electrons, against a measured 1.2 and 2.8 (Supardan and colleagues, 2019)."], "quench_ps": 13.8, "partly_crystallised": false, "strongest_bragg_peak_of_the_cations": 0.169, "barriers_ev": {"electrons": 1.165, "holes": 1.443}, "r2scan_gap_at_one_k_point_ev": 1.963, "largest_force_left_ev_angstrom": 0.111, "structure_from_learned_potential": {"lattice_angstrom": [[9.567, 5.524, 0.0], [-9.567, 5.524, 0.0], [0.0, 0.0, 50.031]], "sites_fractional": [["Ga", 0.9982, 0.4935, 0.5601], ["Ga", 0.1635, 0.8321, 0.561], ["Ga", 0.0001, 0.0016, 0.5615], ["Ga", 0.164, 0.3298, 0.5609], ["Ga", 0.3339, 0.6645, 0.5605], ["Ga", 0.3282, 0.1664, 0.5615], ["Ga", 0.5018, 0.4973, 0.5598], ["Ga", 0.6681, 0.8306, 0.562], ["Ga", 0.5031, 0.0, 0.561], ["Ga", 0.6657, 0.3281, 0.5602], ["Ga", 0.8306, 0.6609, 0.56], ["Ga", 0.8327, 0.1655, 0.5614], ["N", 0.1652, 0.6648, 0.5483], ["N", 0.3335, 0.9998, 0.5491], ["N", 0.1642, 0.1651, 0.5473], ["N", 0.3334, 0.4959, 0.5483], ["N", 0.5008, 0.8324, 0.5482], ["N", 0.4984, 0.3286, 0.548], ["N", 0.6663, 0.6639, 0.5476], ["N", 0.833, 0.9995, 0.5484], ["N", 0.6674, 0.165, 0.5476], ["N", 0.8325, 0.4957, 0.5477], ["N", 0.9957, 0.8313, 0.5485], ["N", 0.9992, 0.3288, 0.5474], ["Ga", 0.1665, 0.6666, 0.5092], ["Ga", 0.3337, 0.0003, 0.5095], ["Ga", 0.1662, 0.1664, 0.5089], ["Ga", 0.3331, 0.4991, 0.5091], ["Ga", 0.5006, 0.8335, 0.5093], ["Ga", 0.4995, 0.3323, 0.509], ["Ga", 0.6667, 0.6669, 0.5088], ["Ga", 0.8334, 0.0001, 0.5095], ["Ga", 0.6671, 0.1663, 0.5088], ["Ga", 0.8333, 0.4994, 0.5087], ["Ga", 0.9995, 0.8335, 0.5092], ["Ga", 0.9998, 0.3322, 0.5088], ["N", 0.0, 0.5, 0.4961], ["N", 0.1667, 0.8333, 0.4961], ["N", 0.0, 0.0, 0.4961], ["N", 0.1667, 0.3333, 0.4961], ["N", 0.3333, 0.6667, 0.4961], ["N", 0.3333, 0.1667, 0.4961], ["N", 0.5, 0.5, 0.4961], ["N", 0.6667, 0.8333, 0.4961], ["N", 0.5, 0.0, 0.4961], ["N", 0.6667, 0.3333, 0.4961], ["N", 0.8333, 0.6667, 0.4961], ["N", 0.8333, 0.1667, 0.4961], ["Ga", 0.0, 0.5, 0.457], ["Ga", 0.1667, 0.8333, 0.457], ["Ga", 0.0, 0.0, 0.457], ["Ga", 0.1667, 0.3333, 0.457], ["Ga", 0.3333, 0.6667, 0.457], ["Ga", 0.3333, 0.1667, 0.457], ["Ga", 0.5, 0.5, 0.457], ["Ga", 0.6667, 0.8333, 0.457], ["Ga", 0.5, 0.0, 0.457], ["Ga", 0.6667, 0.3333, 0.457], ["Ga", 0.8333, 0.6667, 0.457], ["Ga", 0.8333, 0.1667, 0.457], ["N", 0.1667, 0.6667, 0.4442], ["N", 0.3333, 1.0, 0.4442], ["N", 0.1667, 0.1667, 0.4442], ["N", 0.3333, 0.5, 0.4442], ["N", 0.5, 0.8333, 0.4442], ["N", 0.5, 0.3333, 0.4442], ["N", 0.6667, 0.6667, 0.4442], ["N", 0.8333, 1.0, 0.4442], ["N", 0.6667, 0.1667, 0.4442], ["N", 0.8333, 0.5, 0.4442], ["N", 0.0, 0.8333, 0.4442], ["N", 1.0, 0.3333, 0.4442], ["Ga", 0.1667, 0.6667, 0.4051], ["Ga", 0.3333, 1.0, 0.4051], ["Ga", 0.1667, 0.1667, 0.4051], ["Ga", 0.3333, 0.5, 0.4051], ["Ga", 0.5, 0.8333, 0.4051], ["Ga", 0.5, 0.3333, 0.4051], ["Ga", 0.6667, 0.6667, 0.4051], ["Ga", 0.8333, 1.0, 0.4051], ["Ga", 0.6667, 0.1667, 0.4051], ["Ga", 0.8333, 0.5, 0.4051], ["Ga", 0.0, 0.8333, 0.4051], ["Ga", 1.0, 0.3333, 0.4051], ["N", 0.0, 0.5, 0.3923], ["N", 0.1667, 0.8333, 0.3923], ["N", 0.0, 0.0, 0.3923], ["N", 0.1667, 0.3333, 0.3923], ["N", 0.3333, 0.6667, 0.3923], ["N", 0.3333, 0.1667, 0.3923], ["N", 0.5, 0.5, 0.3923], ["N", 0.6667, 0.8333, 0.3923], ["N", 0.5, 0.0, 0.3923], ["N", 0.6667, 0.3333, 0.3923], ["N", 0.8333, 0.6667, 0.3923], ["N", 0.8333, 0.1667, 0.3923], ["Ga", 0.0, 0.5, 0.3532], ["Ga", 0.1667, 0.8333, 0.3532], ["Ga", 0.0, 0.0, 0.3532], ["Ga", 0.1667, 0.3333, 0.3532], ["Ga", 0.3333, 0.6667, 0.3532], ["Ga", 0.3333, 0.1667, 0.3532], ["Ga", 0.5, 0.5, 0.3532], ["Ga", 0.6667, 0.8333, 0.3532], ["Ga", 0.5, 0.0, 0.3532], ["Ga", 0.6667, 0.3333, 0.3532], ["Ga", 0.8333, 0.6667, 0.3532], ["Ga", 0.8333, 0.1667, 0.3532], ["N", 0.1667, 0.6667, 0.3404], ["N", 0.3333, 1.0, 0.3404], ["N", 0.1667, 0.1667, 0.3404], ["N", 0.3333, 0.5, 0.3404], ["N", 0.5, 0.8333, 0.3404], ["N", 0.5, 0.3333, 0.3404], ["N", 0.6667, 0.6667, 0.3404], ["N", 0.8333, 1.0, 0.3404], ["N", 0.6667, 0.1667, 0.3404], ["N", 0.8333, 0.5, 0.3404], ["N", 0.0, 0.8333, 0.3404], ["N", 1.0, 0.3333, 0.3404], ["H", 0.3333, 1.0, 0.32], ["H", 0.1667, 0.1667, 0.32], ["H", 0.3333, 0.5, 0.32], ["H", 0.5, 0.8333, 0.32], ["H", 0.6667, 0.6667, 0.32], ["H", 0.6667, 0.1667, 0.32], ["H", 0.8333, 0.5, 0.32], ["H", 0.0, 0.8333, 0.32], ["H", 1.0, 0.3333, 0.32], ["Ga", 0.0126, 0.5074, 0.9983], ["Ga", 0.1531, 0.8246, 0.9993], ["Ga", 0.0064, 0.005, 0.9986], ["Ga", 0.1679, 0.3308, 0.9967], ["Ga", 0.3417, 0.6827, 0.9981], ["Ga", 0.3413, 0.1661, 0.9976], ["Ga", 0.4959, 0.4973, 0.9997], ["Ga", 0.6685, 0.8363, 0.0028], ["Ga", 0.5048, 0.003, 0.9994], ["Ga", 0.6829, 0.3413, 0.9977], ["Ga", 0.8321, 0.6729, 0.9985], ["Ga", 0.8333, 0.1646, 0.0096], ["N", 0.1726, 0.6701, 0.0133], ["N", 0.3318, 0.9949, 0.0112], ["N", 0.1756, 0.1706, 0.0118], ["N", 0.3307, 0.504, 0.0108], ["N", 0.5048, 0.8404, 0.0141], ["N", 0.5089, 0.3349, 0.0112], ["N", 0.6634, 0.6652, 0.0127], ["N", 0.8396, 0.001, 0.0146], ["N", 0.6675, 0.1696, 0.0136], ["N", 0.8439, 0.5106, 0.0115], ["N", 0.9945, 0.8359, 0.0131], ["N", 0.0025, 0.3334, 0.0124], ["Ga", 0.1681, 0.6677, 0.0516], ["Ga", 0.3323, 0.9989, 0.0508], ["Ga", 0.1684, 0.1675, 0.0508], ["Ga", 0.3327, 0.501, 0.0506], ["Ga", 0.4993, 0.8337, 0.0523], ["Ga", 0.5009, 0.3331, 0.0508], ["Ga", 0.6664, 0.6654, 0.0518], ["Ga", 0.8348, 0.9979, 0.0534], ["Ga", 0.6637, 0.1669, 0.0529], ["Ga", 0.8352, 0.502, 0.0508], ["Ga", 0.9992, 0.8333, 0.0516], ["Ga", 0.0039, 0.3368, 0.0523], ["N", 0.0, 0.5, 0.0647], ["N", 0.1667, 0.8333, 0.0647], ["N", 0.0, 0.0, 0.0647], ["N", 0.1667, 0.3333, 0.0647], ["N", 0.3333, 0.6667, 0.0647], ["N", 0.3333, 0.1667, 0.0647], ["N", 0.5, 0.5, 0.0647], ["N", 0.6667, 0.8333, 0.0647], ["N", 0.5, 0.0, 0.0647], ["N", 0.6667, 0.3333, 0.0647], ["N", 0.8333, 0.6667, 0.0647], ["N", 0.8333, 0.1667, 0.0647], ["Ga", 0.0, 0.5, 0.1038], ["Ga", 0.1667, 0.8333, 0.1038], ["Ga", 0.0, 0.0, 0.1038], ["Ga", 0.1667, 0.3333, 0.1038], ["Ga", 0.3333, 0.6667, 0.1038], ["Ga", 0.3333, 0.1667, 0.1038], ["Ga", 0.5, 0.5, 0.1038], ["Ga", 0.6667, 0.8333, 0.1038], ["Ga", 0.5, 0.0, 0.1038], ["Ga", 0.6667, 0.3333, 0.1038], ["Ga", 0.8333, 0.6667, 0.1038], ["Ga", 0.8333, 0.1667, 0.1038], ["N", 0.1667, 0.6667, 0.1166], ["N", 0.3333, 1.0, 0.1166], ["N", 0.1667, 0.1667, 0.1166], ["N", 0.3333, 0.5, 0.1166], ["N", 0.5, 0.8333, 0.1166], ["N", 0.5, 0.3333, 0.1166], ["N", 0.6667, 0.6667, 0.1166], ["N", 0.8333, 1.0, 0.1166], ["N", 0.6667, 0.1667, 0.1166], ["N", 0.8333, 0.5, 0.1166], ["N", 0.0, 0.8333, 0.1166], ["N", 1.0, 0.3333, 0.1166], ["Ga", 0.1667, 0.6667, 0.1557], ["Ga", 0.3333, 1.0, 0.1557], ["Ga", 0.1667, 0.1667, 0.1557], ["Ga", 0.3333, 0.5, 0.1557], ["Ga", 0.5, 0.8333, 0.1557], ["Ga", 0.5, 0.3333, 0.1557], ["Ga", 0.6667, 0.6667, 0.1557], ["Ga", 0.8333, 1.0, 0.1557], ["Ga", 0.6667, 0.1667, 0.1557], ["Ga", 0.8333, 0.5, 0.1557], ["Ga", 0.0, 0.8333, 0.1557], ["Ga", 1.0, 0.3333, 0.1557], ["N", 0.0, 0.5, 0.1685], ["N", 0.1667, 0.8333, 0.1685], ["N", 0.0, 0.0, 0.1685], ["N", 0.1667, 0.3333, 0.1685], ["N", 0.3333, 0.6667, 0.1685], ["N", 0.3333, 0.1667, 0.1685], ["N", 0.5, 0.5, 0.1685], ["N", 0.6667, 0.8333, 0.1685], ["N", 0.5, 0.0, 0.1685], ["N", 0.6667, 0.3333, 0.1685], ["N", 0.8333, 0.6667, 0.1685], ["N", 0.8333, 0.1667, 0.1685], ["Ga", 0.0, 0.5, 0.2076], ["Ga", 0.1667, 0.8333, 0.2076], ["Ga", 0.0, 0.0, 0.2076], ["Ga", 0.1667, 0.3333, 0.2076], ["Ga", 0.3333, 0.6667, 0.2076], ["Ga", 0.3333, 0.1667, 0.2076], ["Ga", 0.5, 0.5, 0.2076], ["Ga", 0.6667, 0.8333, 0.2076], ["Ga", 0.5, 0.0, 0.2076], ["Ga", 0.6667, 0.3333, 0.2076], ["Ga", 0.8333, 0.6667, 0.2076], ["Ga", 0.8333, 0.1667, 0.2076], ["N", 0.1667, 0.6667, 0.2204], ["N", 0.3333, 1.0, 0.2204], ["N", 0.1667, 0.1667, 0.2204], ["N", 0.3333, 0.5, 0.2204], ["N", 0.5, 0.8333, 0.2204], ["N", 0.5, 0.3333, 0.2204], ["N", 0.6667, 0.6667, 0.2204], ["N", 0.8333, 1.0, 0.2204], ["N", 0.6667, 0.1667, 0.2204], ["N", 0.8333, 0.5, 0.2204], ["N", 0.0, 0.8333, 0.2204], ["N", 1.0, 0.3333, 0.2204], ["H", 0.3333, 1.0, 0.2408], ["H", 0.1667, 0.1667, 0.2408], ["H", 0.3333, 0.5, 0.2408], ["H", 0.5, 0.8333, 0.2408], ["H", 0.6667, 0.6667, 0.2408], ["H", 0.6667, 0.1667, 0.2408], ["H", 0.8333, 0.5, 0.2408], ["H", 0.0, 0.8333, 0.2408], ["H", 1.0, 0.3333, 0.2408], ["O", 0.1413, 0.5501, 0.8163], ["O", 0.0003, 0.4678, 0.5964], ["Ca", 0.6808, 0.3253, 0.7865], ["O", 0.6784, 0.171, 0.7541], ["O", 0.6567, 0.0139, 0.6472], ["Ti", 0.2964, 0.2253, 0.7717], ["Ca", 0.5651, 0.924, 0.7661], ["O", 0.2883, 0.0233, 0.909], ["O", 0.3248, 0.8269, 0.645], ["O", 0.5236, 0.4894, 0.5973], ["Ca", 0.9129, 0.277, 0.9493], ["O", 0.01, 0.1948, 0.6397], ["O", 0.3528, 0.9076, 0.7778], ["O", 0.5987, 0.724, 0.9248], ["Ca", 0.2151, 0.8992, 0.7379], ["Ca", 0.4838, 0.7096, 0.8872], ["Ca", 0.69, 0.3242, 0.6749], ["Ca", 0.3193, 0.2197, 0.6856], ["O", 0.0053, 0.0162, 0.9627], ["O", 0.2967, 0.1695, 0.5977], ["O", 0.3353, 0.6555, 0.5968], ["O", 0.6824, 0.8754, 0.9673], ["O", 0.0217, 0.8348, 0.7673], ["O", 0.3423, 0.8109, 0.7083], ["O", 0.2764, 0.1383, 0.7389], ["O", 0.4401, 0.6974, 0.7496], ["Ca", 0.8299, 0.0004, 0.6226], ["O", 0.0649, 0.1224, 0.6933], ["Ca", 0.1082, 0.888, 0.879], ["O", 0.4889, 0.172, 0.696], ["Ti", 0.8507, 0.9058, 0.8645], ["O", 0.1546, 0.0128, 0.6476], ["Ti", 0.6651, 0.4803, 0.6132], ["O", 0.4422, 0.2229, 0.7889], ["Ca", 0.7189, 0.9071, 0.686], ["O", 0.8257, 0.3111, 0.6405], ["Ti", 0.5764, 0.5758, 0.6748], ["O", 0.5335, 0.0231, 0.9618], ["O", 0.4704, 0.4352, 0.6964], ["Ti", 0.0322, 0.9629, 0.6765], ["O", 0.377, 0.7402, 0.9622], ["Ca", 0.7825, 0.5613, 0.8786], ["O", 0.5765, 0.1763, 0.891], ["Ca", 0.9563, 0.9305, 0.799], ["Ca", 0.9693, 0.8236, 0.6195], ["Ca", 0.9311, 0.5848, 0.941], ["O", 0.1178, 0.1453, 0.7846], ["Ti", 0.8147, 0.1758, 0.7318], ["O", 0.6683, 0.4554, 0.7497], ["O", 0.0539, 0.8771, 0.7047], ["O", 0.6677, 0.6971, 0.7004], ["Ca", 0.4054, 0.0389, 0.8144], ["O", 0.6308, 0.1166, 0.8137], ["O", 0.6781, 0.8271, 0.5978], ["Ti", 0.7783, 0.0953, 0.8176], ["Ca", 0.8433, 0.8946, 0.935], ["O", 0.1487, 0.8316, 0.5975], ["O", 0.8165, 0.6276, 0.5977], ["O", 0.7647, 0.9667, 0.7945], ["O", 0.5245, 0.0201, 0.5982], ["Ca", 0.0201, 0.0479, 0.7373], ["O", 0.0998, 0.7845, 0.9644], ["O", 0.2774, 0.5557, 0.8982], ["O", 0.9244, 0.3621, 0.9105], ["Ti", 0.4197, 0.0099, 0.8891], ["Ca", 0.301, 0.9025, 0.9462], ["Ti", 0.2843, 0.6594, 0.7311], ["Ca", 0.4606, 0.9877, 0.6757], ["Ca", 0.5059, 0.8231, 0.6209], ["O", 0.6519, 0.483, 0.9172], ["O", 0.8974, 0.5218, 0.7939], ["O", 0.5348, 0.1713, 0.6428], ["O", 0.0084, 0.0137, 0.5986], ["O", 0.7385, 0.3442, 0.9631], ["O", 0.7632, 0.9923, 0.7275], ["Ti", 0.9577, 0.4498, 0.8203], ["Ca", 0.5602, 0.2508, 0.9358], ["O", 0.3292, 0.9479, 0.8571], ["O", 0.1505, 0.3127, 0.9601], ["O", 0.1547, 0.321, 0.5984], ["O", 0.1298, 0.646, 0.7486], ["O", 0.3565, 0.1503, 0.9613], ["Ti", 0.1658, 0.1809, 0.6212], ["Ca", 0.8972, 0.6144, 0.7509], ["O", 0.9216, 0.2732, 0.808], ["O", 0.1241, 0.4765, 0.645], ["O", 0.8005, 0.0419, 0.8524], ["O", 0.8874, 0.4486, 0.8529], ["Ca", 0.1507, 0.7249, 0.7902], ["O", 0.7896, 0.6712, 0.9608], ["Ca", 0.5224, 0.5472, 0.738], ["O", 0.2903, 0.2982, 0.6449], ["Ca", 0.1165, 0.3595, 0.7788], ["O", 0.7052, 0.7334, 0.8692], ["O", 0.9913, 0.6763, 0.897], ["O", 0.3327, 0.3973, 0.7649], ["Ca", 0.5242, 0.2314, 0.7371], ["O", 0.6678, 0.5057, 0.6503], ["O", 0.0491, 0.4992, 0.9631], ["Ca", 0.1869, 0.152, 0.9392], ["Ca", 0.0742, 0.529, 0.8847], ["Ti", 0.5808, 0.9066, 0.9426], ["O", 0.4855, 0.6523, 0.6557], ["Ti", 0.6237, 0.589, 0.941], ["Ca", 0.1615, 0.6603, 0.6167], ["O", 0.9574, 0.9643, 0.8944], ["O", 0.8268, 0.1766, 0.5986], ["O", 0.9926, 0.2466, 0.7427], ["O", 0.9707, 0.8875, 0.8423], ["Ca", 0.0477, 0.3161, 0.6842], ["Ca", 0.2609, 0.5302, 0.9421], ["Ca", 0.331, 0.0108, 0.62], ["Ti", 0.9852, 0.3367, 0.6222], ["Ca", 0.2894, 0.6512, 0.6722], ["O", 0.7385, 0.0364, 0.9251], ["Ca", 0.7805, 0.1798, 0.888], ["Ca", 0.3487, 0.4908, 0.6211], ["O", 0.824, 0.2537, 0.6993], ["Ti", 0.6628, 0.1575, 0.6234], ["O", 0.455, 0.8866, 0.9092], ["O", 0.2254, 0.5149, 0.708], ["O", 0.8663, 0.8764, 0.6581], ["O", 0.4764, 0.4854, 0.9622], ["O", 0.6626, 0.3274, 0.598]]}, "structure_after_r2scan": {"lattice_angstrom": [[9.567, 5.524, 0.0], [-9.567, 5.524, 0.0], [0.0, 0.0, 50.031]], "sites_fractional": [["Ga", 0.9993, 0.4952, 0.5608], ["Ga", 0.1645, 0.833, 0.5614], ["Ga", 0.0014, 0.0033, 0.561], ["Ga", 0.1656, 0.3319, 0.5605], ["Ga", 0.3337, 0.6657, 0.5607], ["Ga", 0.3293, 0.1666, 0.5612], ["Ga", 0.5013, 0.4985, 0.5598], ["Ga", 0.6681, 0.8311, 0.5621], ["Ga", 0.5033, 0.0015, 0.561], ["Ga", 0.6658, 0.33, 0.5605], ["Ga", 0.8302, 0.6615, 0.5601], ["Ga", 0.8334, 0.168, 0.5612], ["N", 0.1652, 0.6657, 0.5485], ["N", 0.3337, 0.0002, 0.549], ["N", 0.1658, 0.167, 0.5473], ["N", 0.3341, 0.4982, 0.5482], ["N", 0.5012, 0.8336, 0.5485], ["N", 0.4991, 0.3303, 0.5481], ["N", 0.6666, 0.6648, 0.5477], ["N", 0.8334, 0.001, 0.5486], ["N", 0.6677, 0.167, 0.5478], ["N", 0.8332, 0.4968, 0.5481], ["N", 0.9964, 0.832, 0.5488], ["N", 0.0002, 0.331, 0.5476], ["Ga", 0.1665, 0.6667, 0.5093], ["Ga", 0.3336, 0.0002, 0.5095], ["Ga", 0.1665, 0.1668, 0.5087], ["Ga", 0.3333, 0.4997, 0.509], ["Ga", 0.5006, 0.8336, 0.5094], ["Ga", 0.4997, 0.3326, 0.509], ["Ga", 0.6668, 0.667, 0.5088], ["Ga", 0.8333, 0.0003, 0.5095], ["Ga", 0.667, 0.1667, 0.5089], ["Ga", 0.8335, 0.4995, 0.5089], ["Ga", 0.9995, 0.8334, 0.5093], ["Ga", 0.9999, 0.3327, 0.5088], ["N", 0.0, 0.5, 0.4961], ["N", 0.1667, 0.8333, 0.4961], ["N", 0.0, 0.0, 0.4961], ["N", 0.1667, 0.3333, 0.4961], ["N", 0.3333, 0.6667, 0.4961], ["N", 0.3333, 0.1667, 0.4961], ["N", 0.5, 0.5, 0.4961], ["N", 0.6667, 0.8333, 0.4961], ["N", 0.5, 0.0, 0.4961], ["N", 0.6667, 0.3333, 0.4961], ["N", 0.8333, 0.6667, 0.4961], ["N", 0.8333, 0.1667, 0.4961], ["Ga", 0.0, 0.5, 0.457], ["Ga", 0.1667, 0.8333, 0.457], ["Ga", 0.0, 0.0, 0.457], ["Ga", 0.1667, 0.3333, 0.457], ["Ga", 0.3333, 0.6667, 0.457], ["Ga", 0.3333, 0.1667, 0.457], ["Ga", 0.5, 0.5, 0.457], ["Ga", 0.6667, 0.8333, 0.457], ["Ga", 0.5, 0.0, 0.457], ["Ga", 0.6667, 0.3333, 0.457], ["Ga", 0.8333, 0.6667, 0.457], ["Ga", 0.8333, 0.1667, 0.457], ["N", 0.1667, 0.6667, 0.4442], ["N", 0.3333, 1.0, 0.4442], ["N", 0.1667, 0.1667, 0.4442], ["N", 0.3333, 0.5, 0.4442], ["N", 0.5, 0.8333, 0.4442], ["N", 0.5, 0.3333, 0.4442], ["N", 0.6667, 0.6667, 0.4442], ["N", 0.8333, 1.0, 0.4442], ["N", 0.6667, 0.1667, 0.4442], ["N", 0.8333, 0.5, 0.4442], ["N", 0.0, 0.8333, 0.4442], ["N", 1.0, 0.3333, 0.4442], ["Ga", 0.1667, 0.6667, 0.4051], ["Ga", 0.3333, 1.0, 0.4051], ["Ga", 0.1667, 0.1667, 0.4051], ["Ga", 0.3333, 0.5, 0.4051], ["Ga", 0.5, 0.8333, 0.4051], ["Ga", 0.5, 0.3333, 0.4051], ["Ga", 0.6667, 0.6667, 0.4051], ["Ga", 0.8333, 1.0, 0.4051], ["Ga", 0.6667, 0.1667, 0.4051], ["Ga", 0.8333, 0.5, 0.4051], ["Ga", 0.0, 0.8333, 0.4051], ["Ga", 1.0, 0.3333, 0.4051], ["N", 0.0, 0.5, 0.3923], ["N", 0.1667, 0.8333, 0.3923], ["N", 0.0, 0.0, 0.3923], ["N", 0.1667, 0.3333, 0.3923], ["N", 0.3333, 0.6667, 0.3923], ["N", 0.3333, 0.1667, 0.3923], ["N", 0.5, 0.5, 0.3923], ["N", 0.6667, 0.8333, 0.3923], ["N", 0.5, 0.0, 0.3923], ["N", 0.6667, 0.3333, 0.3923], ["N", 0.8333, 0.6667, 0.3923], ["N", 0.8333, 0.1667, 0.3923], ["Ga", 0.0, 0.5, 0.3532], ["Ga", 0.1667, 0.8333, 0.3532], ["Ga", 0.0, 0.0, 0.3532], ["Ga", 0.1667, 0.3333, 0.3532], ["Ga", 0.3333, 0.6667, 0.3532], ["Ga", 0.3333, 0.1667, 0.3532], ["Ga", 0.5, 0.5, 0.3532], ["Ga", 0.6667, 0.8333, 0.3532], ["Ga", 0.5, 0.0, 0.3532], ["Ga", 0.6667, 0.3333, 0.3532], ["Ga", 0.8333, 0.6667, 0.3532], ["Ga", 0.8333, 0.1667, 0.3532], ["N", 0.1667, 0.6667, 0.3404], ["N", 0.3333, 1.0, 0.3404], ["N", 0.1667, 0.1667, 0.3404], ["N", 0.3333, 0.5, 0.3404], ["N", 0.5, 0.8333, 0.3404], ["N", 0.5, 0.3333, 0.3404], ["N", 0.6667, 0.6667, 0.3404], ["N", 0.8333, 1.0, 0.3404], ["N", 0.6667, 0.1667, 0.3404], ["N", 0.8333, 0.5, 0.3404], ["N", 0.0, 0.8333, 0.3404], ["N", 1.0, 0.3333, 0.3404], ["H", 0.3333, 1.0, 0.32], ["H", 0.1667, 0.1667, 0.32], ["H", 0.3333, 0.5, 0.32], ["H", 0.5, 0.8333, 0.32], ["H", 0.6667, 0.6667, 0.32], ["H", 0.6667, 0.1667, 0.32], ["H", 0.8333, 0.5, 0.32], ["H", 0.0, 0.8333, 0.32], ["H", 1.0, 0.3333, 0.32], ["Ga", 0.0096, 0.5058, 0.9981], ["Ga", 0.1487, 0.8213, 0.9997], ["Ga", 0.0036, 0.0037, 0.9986], ["Ga", 0.1655, 0.3297, 0.997], ["Ga", 0.3398, 0.6812, 0.9985], ["Ga", 0.3385, 0.1642, 0.9981], ["Ga", 0.4937, 0.4961, 0.0002], ["Ga", 0.6663, 0.8357, 0.0027], ["Ga", 0.502, 0.0016, 0.9997], ["Ga", 0.6809, 0.3401, 0.9979], ["Ga", 0.8297, 0.6719, 0.9982], ["Ga", 0.8315, 0.1643, 0.0094], ["N", 0.17, 0.6679, 0.0133], ["N", 0.3288, 0.9924, 0.0114], ["N", 0.1731, 0.1692, 0.0118], ["N", 0.3289, 0.5029, 0.0111], ["N", 0.5031, 0.8396, 0.0142], ["N", 0.5067, 0.3336, 0.0114], ["N", 0.6616, 0.6645, 0.0127], ["N", 0.8375, 0.0004, 0.0144], ["N", 0.6654, 0.1684, 0.0136], ["N", 0.8418, 0.51, 0.0114], ["N", 0.9915, 0.8348, 0.0132], ["N", 0.0008, 0.3329, 0.0125], ["Ga", 0.1676, 0.6672, 0.0516], ["Ga", 0.3318, 0.9985, 0.0508], ["Ga", 0.168, 0.1673, 0.0508], ["Ga", 0.3322, 0.5008, 0.0507], ["Ga", 0.4991, 0.8337, 0.0523], ["Ga", 0.5007, 0.3329, 0.0509], ["Ga", 0.6663, 0.6654, 0.0517], ["Ga", 0.8347, 0.9979, 0.0532], ["Ga", 0.6634, 0.1668, 0.0528], ["Ga", 0.8351, 0.5022, 0.0507], ["Ga", 0.9986, 0.8332, 0.0516], ["Ga", 0.0036, 0.3367, 0.0522], ["N", 0.0, 0.5, 0.0647], ["N", 0.1667, 0.8333, 0.0647], ["N", 0.0, 0.0, 0.0647], ["N", 0.1667, 0.3333, 0.0647], ["N", 0.3333, 0.6667, 0.0647], ["N", 0.3333, 0.1667, 0.0647], ["N", 0.5, 0.5, 0.0647], ["N", 0.6667, 0.8333, 0.0647], ["N", 0.5, 0.0, 0.0647], ["N", 0.6667, 0.3333, 0.0647], ["N", 0.8333, 0.6667, 0.0647], ["N", 0.8333, 0.1667, 0.0647], ["Ga", 0.0, 0.5, 0.1038], ["Ga", 0.1667, 0.8333, 0.1038], ["Ga", 0.0, 0.0, 0.1038], ["Ga", 0.1667, 0.3333, 0.1038], ["Ga", 0.3333, 0.6667, 0.1038], ["Ga", 0.3333, 0.1667, 0.1038], ["Ga", 0.5, 0.5, 0.1038], ["Ga", 0.6667, 0.8333, 0.1038], ["Ga", 0.5, 0.0, 0.1038], ["Ga", 0.6667, 0.3333, 0.1038], ["Ga", 0.8333, 0.6667, 0.1038], ["Ga", 0.8333, 0.1667, 0.1038], ["N", 0.1667, 0.6667, 0.1166], ["N", 0.3333, 1.0, 0.1166], ["N", 0.1667, 0.1667, 0.1166], ["N", 0.3333, 0.5, 0.1166], ["N", 0.5, 0.8333, 0.1166], ["N", 0.5, 0.3333, 0.1166], ["N", 0.6667, 0.6667, 0.1166], ["N", 0.8333, 1.0, 0.1166], ["N", 0.6667, 0.1667, 0.1166], ["N", 0.8333, 0.5, 0.1166], ["N", 0.0, 0.8333, 0.1166], ["N", 1.0, 0.3333, 0.1166], ["Ga", 0.1667, 0.6667, 0.1557], ["Ga", 0.3333, 1.0, 0.1557], ["Ga", 0.1667, 0.1667, 0.1557], ["Ga", 0.3333, 0.5, 0.1557], ["Ga", 0.5, 0.8333, 0.1557], ["Ga", 0.5, 0.3333, 0.1557], ["Ga", 0.6667, 0.6667, 0.1557], ["Ga", 0.8333, 1.0, 0.1557], ["Ga", 0.6667, 0.1667, 0.1557], ["Ga", 0.8333, 0.5, 0.1557], ["Ga", 0.0, 0.8333, 0.1557], ["Ga", 1.0, 0.3333, 0.1557], ["N", 0.0, 0.5, 0.1685], ["N", 0.1667, 0.8333, 0.1685], ["N", 0.0, 0.0, 0.1685], ["N", 0.1667, 0.3333, 0.1685], ["N", 0.3333, 0.6667, 0.1685], ["N", 0.3333, 0.1667, 0.1685], ["N", 0.5, 0.5, 0.1685], ["N", 0.6667, 0.8333, 0.1685], ["N", 0.5, 0.0, 0.1685], ["N", 0.6667, 0.3333, 0.1685], ["N", 0.8333, 0.6667, 0.1685], ["N", 0.8333, 0.1667, 0.1685], ["Ga", 0.0, 0.5, 0.2076], ["Ga", 0.1667, 0.8333, 0.2076], ["Ga", 0.0, 0.0, 0.2076], ["Ga", 0.1667, 0.3333, 0.2076], ["Ga", 0.3333, 0.6667, 0.2076], ["Ga", 0.3333, 0.1667, 0.2076], ["Ga", 0.5, 0.5, 0.2076], ["Ga", 0.6667, 0.8333, 0.2076], ["Ga", 0.5, 0.0, 0.2076], ["Ga", 0.6667, 0.3333, 0.2076], ["Ga", 0.8333, 0.6667, 0.2076], ["Ga", 0.8333, 0.1667, 0.2076], ["N", 0.1667, 0.6667, 0.2204], ["N", 0.3333, 1.0, 0.2204], ["N", 0.1667, 0.1667, 0.2204], ["N", 0.3333, 0.5, 0.2204], ["N", 0.5, 0.8333, 0.2204], ["N", 0.5, 0.3333, 0.2204], ["N", 0.6667, 0.6667, 0.2204], ["N", 0.8333, 1.0, 0.2204], ["N", 0.6667, 0.1667, 0.2204], ["N", 0.8333, 0.5, 0.2204], ["N", 0.0, 0.8333, 0.2204], ["N", 1.0, 0.3333, 0.2204], ["H", 0.3333, 1.0, 0.2408], ["H", 0.1667, 0.1667, 0.2408], ["H", 0.3333, 0.5, 0.2408], ["H", 0.5, 0.8333, 0.2408], ["H", 0.6667, 0.6667, 0.2408], ["H", 0.6667, 0.1667, 0.2408], ["H", 0.8333, 0.5, 0.2408], ["H", 0.0, 0.8333, 0.2408], ["H", 1.0, 0.3333, 0.2408], ["O", 0.0879, 0.5461, 0.8321], ["O", 0.0033, 0.4735, 0.5973], ["Ca", 0.6391, 0.2992, 0.7894], ["O", 0.6464, 0.1587, 0.7537], ["O", 0.6605, 0.0134, 0.6453], ["Ti", 0.2696, 0.206, 0.7742], ["Ca", 0.5318, 0.9099, 0.7688], ["O", 0.2623, 0.0054, 0.9096], ["O", 0.3295, 0.8268, 0.6478], ["O", 0.5193, 0.4922, 0.5974], ["Ca", 0.9052, 0.2709, 0.9482], ["O", 0.0143, 0.1992, 0.639], ["O", 0.3177, 0.8725, 0.7808], ["O", 0.5891, 0.7182, 0.925], ["Ca", 0.1949, 0.8808, 0.7416], ["Ca", 0.4705, 0.7009, 0.8878], ["Ca", 0.6866, 0.3305, 0.6739], ["Ca", 0.3173, 0.2135, 0.6814], ["O", 0.9987, 0.0119, 0.9625], ["O", 0.3002, 0.1671, 0.5975], ["O", 0.3336, 0.6588, 0.5971], ["O", 0.677, 0.8748, 0.9674], ["O", 0.0007, 0.7798, 0.7689], ["O", 0.2855, 0.7734, 0.7148], ["O", 0.2673, 0.1197, 0.7422], ["O", 0.4308, 0.6866, 0.7503], ["Ca", 0.8346, 0.0063, 0.6211], ["O", 0.0712, 0.1323, 0.6917], ["Ca", 0.0835, 0.8678, 0.8786], ["O", 0.4859, 0.1716, 0.6951], ["Ti", 0.8227, 0.8794, 0.8629], ["O", 0.1589, 0.017, 0.648], ["Ti", 0.6604, 0.4828, 0.6132], ["O", 0.4038, 0.2022, 0.7952], ["Ca", 0.6904, 0.8714, 0.6796], ["O", 0.8286, 0.3096, 0.6421], ["Ti", 0.5648, 0.5612, 0.6767], ["O", 0.5255, 0.0198, 0.9621], ["O", 0.4596, 0.4208, 0.6988], ["Ti", 0.0307, 0.9683, 0.6756], ["O", 0.3708, 0.736, 0.9626], ["Ca", 0.7531, 0.5338, 0.8788], ["O", 0.5521, 0.1641, 0.8925], ["Ca", 0.9269, 0.8924, 0.7967], ["Ca", 0.9714, 0.827, 0.6189], ["Ca", 0.921, 0.5779, 0.9404], ["O", 0.0823, 0.1103, 0.781], ["Ti", 0.764, 0.1651, 0.7268], ["O", 0.6401, 0.4412, 0.7546], ["O", 0.0481, 0.8872, 0.7052], ["O", 0.6676, 0.6825, 0.7011], ["Ca", 0.3783, 0.0118, 0.8169], ["O", 0.6043, 0.0831, 0.8108], ["O", 0.6772, 0.8284, 0.5979], ["Ti", 0.7566, 0.0689, 0.8168], ["Ca", 0.8337, 0.8915, 0.9349], ["O", 0.1526, 0.8331, 0.5981], ["O", 0.8132, 0.6305, 0.5981], ["O", 0.7429, 0.9416, 0.7933], ["O", 0.5236, 0.0216, 0.5982], ["Ca", 0.0299, 0.0466, 0.7343], ["O", 0.0912, 0.7762, 0.965], ["O", 0.2633, 0.5512, 0.8984], ["O", 0.9149, 0.3502, 0.9091], ["Ti", 0.3974, 0.9967, 0.8904], ["Ca", 0.292, 0.8977, 0.9472], ["Ti", 0.2591, 0.6246, 0.7356], ["Ca", 0.4781, 0.9891, 0.6791], ["Ca", 0.5042, 0.8267, 0.6205], ["O", 0.6381, 0.472, 0.918], ["O", 0.8632, 0.4788, 0.7965], ["O", 0.5366, 0.1687, 0.6434], ["O", 0.0135, 0.0181, 0.5981], ["O", 0.7338, 0.341, 0.9632], ["O", 0.6586, 0.0044, 0.7081], ["Ti", 0.9164, 0.4114, 0.8248], ["Ca", 0.5526, 0.2437, 0.9368], ["O", 0.3077, 0.9309, 0.8584], ["O", 0.1455, 0.3101, 0.9604], ["O", 0.1622, 0.3271, 0.598], ["O", 0.1047, 0.5559, 0.7586], ["O", 0.3498, 0.1456, 0.9618], ["Ti", 0.1717, 0.1871, 0.6195], ["Ca", 0.8728, 0.5593, 0.7534], ["O", 0.9103, 0.2481, 0.81], ["O", 0.1254, 0.4794, 0.6464], ["O", 0.7655, 0.0127, 0.8517], ["O", 0.8128, 0.3781, 0.8541], ["Ca", 0.1183, 0.6856, 0.7949], ["O", 0.7821, 0.6668, 0.9606], ["Ca", 0.5019, 0.5314, 0.7406], ["O", 0.2994, 0.3043, 0.6431], ["Ca", 0.0617, 0.321, 0.7721], ["O", 0.6789, 0.7068, 0.8679], ["O", 0.9675, 0.6535, 0.8949], ["O", 0.2948, 0.3728, 0.7652], ["Ca", 0.5055, 0.2339, 0.7353], ["O", 0.657, 0.5017, 0.6507], ["O", 0.0394, 0.4936, 0.9626], ["Ca", 0.1829, 0.15, 0.9398], ["Ca", 0.0637, 0.5176, 0.8822], ["Ti", 0.571, 0.9017, 0.9428], ["O", 0.4863, 0.6571, 0.6594], ["Ti", 0.6149, 0.5834, 0.9413], ["Ca", 0.163, 0.6634, 0.6184], ["O", 0.9277, 0.9366, 0.8927], ["O", 0.8294, 0.183, 0.5984], ["O", 0.9256, 0.1777, 0.7387], ["O", 0.9451, 0.8665, 0.8403], ["Ca", 0.0308, 0.314, 0.6847], ["Ca", 0.2477, 0.5269, 0.9422], ["Ca", 0.3333, 0.011, 0.6216], ["Ti", 0.9861, 0.3396, 0.6228], ["Ca", 0.2795, 0.6491, 0.6758], ["O", 0.7251, 0.0303, 0.9246], ["Ca", 0.7603, 0.1758, 0.8863], ["Ca", 0.349, 0.499, 0.6223], ["O", 0.8277, 0.3163, 0.7051], ["Ti", 0.6639, 0.1571, 0.6234], ["O", 0.4378, 0.8774, 0.9102], ["O", 0.213, 0.4937, 0.7098], ["O", 0.8681, 0.8791, 0.6564], ["O", 0.4705, 0.4814, 0.963], ["O", 0.6619, 0.332, 0.5985]]}, "definitions": "The barrier for holes is the channel's valence edge less the insulator's, and that for electrons is the insulator's conduction edge less the channel's. By our own rule, the glass's valence edge passes over one filled level for every 20 anions, which in oxides usually puts it 0.2 to 0.7 eV under the highest, and with nitrogen can put it further. Its conduction edge passes over up to as many empty levels that are spread over fewer than ten atoms.", "run_times": ["r²SCAN and HSE06 on the channel's crystal (4 atoms): 11 s on 16 vCPUs (Intel Xeon).", "melt, quench and vibrations of the glass with PET-MAD, 6 runs (108 atoms): 2,183 to 3,921 s each on 4 vCPUs (AMD EPYC).", "r²SCAN relaxation of the glass in the DFT code, 6 runs (108 atoms): 169 to 1,045 s each on 16 vCPUs (Intel Xeon).", "levels of the glass in the DFT code, once with HSE06 and twice with dielectric-dependent PBE0, 6 runs (108 atoms): 362 to 1,057 s each on 16 vCPUs (AMD EPYC, Intel Xeon).", "melt and quench of the insulator on the channel with PET-MAD, 10 runs (292 atoms): 679 to 2,057 s each on 16 vCPUs (AMD EPYC, Intel Xeon).", "r²SCAN relaxation of the stack in the DFT code, 10 runs (382 atoms): 493 to 1,158 s each on 16 vCPUs (AMD EPYC, Intel Xeon)."]}